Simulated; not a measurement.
{"formula": "PdAg2Zn5", "space_group": "I4/mmm", "property": "Bader charges", "method": {"name": "r²SCAN, with Bader's analysis of the density", "program": "our DFT code", "known_error": "In our tests on over 100 crystals, our DFT code's and VASP's mean charges of an element differed by 0.01 e in the median, and by about 0.3 e at most, in perchlorates, where our DFT code's match a calculation with all the electrons."}, "notes": ["Sites are numbered by element in the order of the structure's list, and are given only where an element's atoms differ by 0.05 e or more.", "A Bader charge is not an oxidation state: in a salt it's usually smaller, and in an alloy it also counts how the atoms share the space.", "Our own script averages the atoms' charges, and gives any maximum of the density on a bond between two like atoms of a non-metal or metalloid to those atoms.", "Electrons between the atoms, as in an electride, count as an atom's unless the density has a maximum there."], "structure": {"cell": {"a": 4.027, "c": 14.527}, "sites": [["Pd", "2a", 0, 0, 0], ["Ag", "4e", 0, 0, 0.2465], ["Zn", "2b", 0, 0, 0.5], ["Zn", "8g", 0, 0.5, 0.119]], "relaxed_in": "r²SCAN", "starting_structure": "a calculated one from the Alexandria database"}, "values": {"mean_charges_e": {"Pd": -0.67, "Ag": -0.24, "Zn": 0.23}, "charges_of_unlike_sites_e": {"Zn1": 0.15, "Zn2": 0.25}, "mean_basin_volumes_Å3": {"Pd": 17.9, "Ag": 17.3, "Zn": 13.1}}, "ground_state": {"method": "r²SCAN", "program": "our DFT code", "energy_above_hull_meV_per_atom": 28, "magnetic_order": "none"}, "run_times": {"this_property": ["Our DFT code, r²SCAN single point with Bader charges (8 atoms, 800 k-points): 20 s on 4 vCPUs (AMD EPYC)."]}}